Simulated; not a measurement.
{"step": "HCOOH* → COOH* + H*", "covered_by": "acac*, 2 in the cell, or 1.3 a nm²", "abbreviations": {"acac": "acetylacetonate, C5H7O2"}, "face": "Rh(111)", "about": "Part of a network of reactions for the thermal atomic layer deposition of Rh on itself. The slab was cut from the crystal at rev-vdW-DF2's lattice (a = 3.811 Å), and is 6.6 Å thick, with its lowest 50% of atoms held. In rev-vdW-DF2's tests of this slab with Cl, CO and an adatom, a finer k-mesh than the energies' moved an energy of adsorption by up to 0.01 eV (0.6%), a wider cell (where the site was the same) by 0.04 eV (2.1%), and more held layers by 0.06 eV (3.0%), where the percentages are of those energies' mean size. The clean slab has no moment in rev-vdW-DF2, but r²SCAN+rVV10 has a magnetic state that is 3 meV an atom lower, which isn't used.", "method": "Plane-wave PAW DFT in our DFT code. rev-vdW-DF2 made the structures and vibrations, from starts that learned potentials proposed, and r²SCAN+rVV10, optB88-vdW and RPBE are single points on those structures. optB88-vdW is close kin to rev-vdW-DF2, so their agreement shows little. RPBE has no dispersion, so it binds large fragments too weakly, to the slab and to each other. A star marks what is adsorbed. Energies are electronic, with no zero-point energy unless they say so. PET-MAD ran with D3 dispersion. The slab is Rh100, with its lowest 50 atoms held, in a cell of 1.57 nm² by 25 Å, with a dipole correction. Its k-mesh is 2×2 shifted for structures and 3×3 for energies, which are extrapolated from a Gaussian smearing of 0.2 eV. Each energy had a search for lower electronic states. rev-vdW-DF2's also tested for a magnet, and the other methods have spin only where it found one. In a bond or a structure the slab's atoms are marked (s) and the layer's (l), and z is from the slab's highest atom under the layer alone. Atoms count as bonded within 1.22 times the sum of their covalent radii plus 0.1 Å, and hollows of different stacking aren't told apart. Wavenumbers are with the slab held still, so by the reduced mass the stretch of a bond to one of its atoms is too low, by up to about half where that atom is much the lighter. The layer is held still too, so the stretch of a heavy atom's bond to one of its light atoms can be several times too low. The layer's copies are spectators, and whatever the equation names is added to them. Every structure has that same count, which stay whole on the slab but are arranged anew, and its energy is taken against the layer alone, as its own search arranged it, which needn't be the lowest way. What is added can squeeze the spectators into the rest of a small cell, which can cost more than on a wide face at this coverage. Only a metal atom that is added, bare or in a complex, may bond to spectators, and not if one of its ligands is their like. Any other bond to one counts as another species, and so as another step. Whether such a layer would form, or last at a process's temperature, isn't tested here. Each reactant and product is at its lowest found, in a cell of its own with the whole layer.", "the_layer_alone_in_rev-vdW-DF2": {"copies_by_their_bonds": {"C to 1 Rh (×3); O to 1 Rh; O to 2 Rh": 2}}, "search": "The learned potential PET-MAD began 18 scans and 40 guesses with the bonds half made, tried tops in 64 further arrangements of the spectators, and refined the lowest. DFT tried 3 of its lowest paths, and a lower one may exist. Moves between sites, of the spectators too, are taken to be faster than the step.", "known_errors": ["Against 15 barriers of small molecules on Ru, Rh, Ir and NiAl, derived from measurements (three are those of functionals that match molecular beams, one of them RPBE), the mean absolute error was 0.41 eV (46% of the mean size) in rev-vdW-DF2, 0.50 (55%) in r²SCAN+rVV10, 0.35 (39%) in optB88-vdW and 0.16 (18%) in RPBE. On average rev-vdW-DF2 put the 7 from the gas 0.56 eV (77%) too low, the 5 splittings on the surface 0.29 eV (31%) too low and the 3 recombinations 0.28 eV (22%) too high. In rev-vdW-DF2, 29 differences between them of over 0.2 eV (0.87 on average) were 58% off, and 86% had the right sign. So rev-vdW-DF2 missed our pass mark (0.2 eV and 25%, with differences under 50% off and 85% right in sign). RPBE met it. Trends between faces are barely tested. No measured case had a halogen, a precursor or a large ligand, or was on Mo or a silicide.", "That check is of clean faces. Among spectators only two values were checked, water's binding among O on Ru and CO's barrier to burning among O on Rh (with 0.44 of a layer, against the measured 0.5), and the mean absolute error was 0.18 eV (20% of the mean size) in rev-vdW-DF2, 0.33 (37%) in r²SCAN+rVV10, 0.18 (21%) in optB88-vdW and 0.27 (30%) in RPBE. These are too few for a pass.", "A lower arrangement may exist. A fragment that is no step's reactant has seldom had such a start.", "Of 161 random states and tops on covered faces, a search twice as long from another seed found one lower by over 0.1 eV for 29 (18%), by 1.12 eV at most, and only a higher one for 25. It found one for 1 of the 2 that had none.", "In 14 random cases with no spin in the narrower cells, VASP's r²SCAN+rVV10 gave the saddles' heights over their two ends within 0.008 eV of this program's on average (1.0% of their mean size), and 0.04 eV at worst."], "outcome": "The top is a saddle that was converged on DFT's forces, with a negative curvature along its mode. DFT relaxations from its two sides gave the structures before and after it. Those could stop at 0.05 eV/Å, so either may be a shelf and no true minimum.", "top_above_the_reactants_eV": {"covered": {"rev-vdW-DF2": 0.49, "r²SCAN+rVV10": 0.42, "optB88-vdW": 0.59, "RPBE": 0.69, "range": "0.27 eV, 49% of their mean size (0.17 eV without RPBE)"}}, "top_above_the_free_molecule_eV": {"covered": {"rev-vdW-DF2": -0.34, "r²SCAN+rVV10": -0.63, "optB88-vdW": -0.3, "RPBE": 0.74, "range": "1.37 eV, 273% of their mean size (0.33 eV without RPBE)", "signs": "differ, but only by RPBE's"}, "clean": {"rev-vdW-DF2": -0.28, "r²SCAN+rVV10": -0.53, "optB88-vdW": -0.28, "RPBE": 0.53}}, "top_above_the_products_eV": {"covered": {"rev-vdW-DF2": 1.21, "r²SCAN+rVV10": 1.26, "optB88-vdW": 1.22, "RPBE": 1.33, "range": "0.12 eV, 10% of their mean size (0.05 eV without RPBE)"}, "clean": {"rev-vdW-DF2": 1.05, "r²SCAN+rVV10": 1.15, "optB88-vdW": 1.0, "RPBE": 1.03}}, "reaction_energy_eV": {"covered": {"rev-vdW-DF2": -0.72, "r²SCAN+rVV10": -0.84, "optB88-vdW": -0.63, "RPBE": -0.64, "range": "0.21 eV, 30% of their mean size (0.21 eV without RPBE)", "signs": "agree"}}, "rise_of_the_top_from_the_clean_face_eV": {"rev-vdW-DF2": -0.05, "r²SCAN+rVV10": -0.1, "optB88-vdW": -0.02, "RPBE": 0.21, "range": "0.31 eV, of values near zero (0.08 eV without RPBE)", "signs": "differ, but only by RPBE's"}, "rates": {"about": "By transition-state theory, at kT/h over the highest in free energy of the top and the two sides, with no tunnelling, diffusion or count of equivalent paths. Where two fragments meet, a constant is per site, and is to be multiplied by both coverages. The adsorbate's atoms vibrate harmonically on a rigid slab, with imaginary modes and those under 50 cm⁻¹ raised to that, which understates the entropy of what is loosely bound. They leave out the layer's own vibrations and the entropy of its arrangements.", "°C": [200, 300, 400], "forward": {"rev-vdW-DF2_zero_point_change_to_the_top_eV": -0.12, "rev-vdW-DF2_prefactor_over_the_top_at_300_°C_per_s": "1.9e+12", "log10_rate_constant_per_s": {"rev-vdW-DF2": [8.3, 9.0, 9.6], "r²SCAN+rVV10": [9.0, 9.6, 10.1], "optB88-vdW": [7.2, 8.1, 8.8], "RPBE": [6.2, 7.3, 8.1], "range": [2.8, 2.3, 2.0], "range_without_RPBE": [1.8, 1.5, 1.3]}}, "backward": {"rev-vdW-DF2_zero_point_change_to_the_top_eV": -0.02, "rev-vdW-DF2_prefactor_over_the_top_at_300_°C_per_s": "1.3e+13", "log10_rate_constant_per_s": {"rev-vdW-DF2": [0.4, 2.7, 4.3], "r²SCAN+rVV10": [-0.2, 2.2, 3.9], "optB88-vdW": [0.3, 2.6, 4.2], "RPBE": [-0.8, 1.7, 3.4], "range": [1.2, 1.0, 0.9], "range_without_RPBE": [0.6, 0.5, 0.4]}}, "from_the_gas": {"about": "Of an ideal gas that is trapped at every collision, and then either leaves or takes this step, on 15 sites a nm². It assumes a free way to where the path begins, which may be a ready hole in the layer, so the real chance may be orders of magnitude lower.", "collisions_per_site_and_s_at_10_Pa": [12000.0, 11000.0, 10000.0], "log10_chance_per_collision_if_the_way_in_is_free": {"rev-vdW-DF2": [-0.2, -0.7, -1.1], "r²SCAN+rVV10": [0.0, 0.0, 0.0], "optB88-vdW": [-0.5, -0.9, -1.3], "RPBE": [-11.3, -10.0, -9.1], "range": [11.3, 10.0, 9.1], "range_without_RPBE": [0.5, 0.9, 1.3]}}}, "in_rev-vdW-DF2": {"apart": {"HCOOH*": "O to 1 Rh", "H*": "H to 3 Rh", "COOH*": "O to 1 Rh; C to 1 Rh"}, "along_the_path": {"before": {"eV_against_the_top_on_the_structures_mesh": -0.5, "parting_C2–H3_Å": 1.11, "bonded": "O to 1 Rh"}, "top": {"eV_against_the_top_on_the_structures_mesh": 0.0, "parting_C2–H3_Å": 1.32, "bonded": "O to 1 Rh; C to 1 Rh; H to 1 Rh"}, "after": {"eV_against_the_top_on_the_structures_mesh": -0.72, "parting_C2–H3_Å": 2.28, "bonded": "O to 1 Rh; C to 1 Rh; H to 3 Rh"}}, "at_the_top": {"bonds_to_the_slab_Å": {"O1–Rh(s)": [2.15], "C2–Rh(s)": [2.06], "H3–Rh(s)": [1.76]}, "own_bonds_Å": {"O1–C2": 1.27, "C2–H3": 1.32, "C2–O4": 1.34, "O4–H5": 0.99}, "bader_charge_e": -0.21, "bader_charges_e": {"O1": -1.07, "C2": 1.3, "H3": 0.04, "O4": -1.08, "H5": 0.59}, "work_function_eV": {"the_layer_alone": 4.63, "with_it": 4.57}, "wavenumbers_cm-1": "409i 92 157 162 197 296 423 613 783 856 1065 1277 1384 1517 3415", "to_the_nearest_spectators_Å": ["H5–O(l) 2.04", "O1–H(l) 2.63"], "structure_Å": "O1 0.00 0.00 1.90; C2 -1.27 0.00 1.83; H3 -1.88 -1.06 1.35; O4 -1.99 0.47 2.86; H5 -1.48 1.26 3.18; Rh(s) 0.66 -0.01 -0.14; Rh(s) -2.08 -0.03 -0.06; O(l) -0.94 2.77 1.92; H(l) 2.31 -1.15 2.37"}}, "notes": ["Some of the clean face's values are from a cell of another width.", "On the clean face, the saddle's mode hardly changes the reacting C–H distance, so it's mainly another motion, such as a turn, a slide or an approach to the slab."], "doubts": ["The barrier to getting through the layer from the gas has no estimate here, and may be what limits this step."], "run_times": ["a search for a fragment's layers with the learned potential PET-MAD (226 atoms): 5,466 s on 16 vCPUs (AMD EPYC).", "anneals by molecular dynamics, and relaxations with a learned potential, and not DFT (128 atoms): 128 s on one shared H100.", "relaxations with a learned potential, and not DFT (128 atoms): 2 s on one shared H100.", "rev-vdW-DF2 relaxation of a slab in our DFT code, 4 runs (128 atoms): 183 to 239 s each on 16 vCPUs (AMD EPYC).", "rev-vdW-DF2 single point on a slab in our DFT code, with a search for lower electronic states, 4 runs (128 to 133 atoms): 55 to 1,129 s each on 16 vCPUs (AMD EPYC, Intel Xeon).", "a search for a fragment's poses with the learned potential PET-MAD (105 atoms): 525 s on 16 vCPUs (AMD EPYC).", "a search for a step's saddles with the learned potential PET-MAD, 2 runs (105 to 133 atoms): 2,205 to 3,269 s each on 16 vCPUs (AMD EPYC, Intel Xeon).", "a search for a fragment's poses among spectators with the learned potential PET-MAD (133 atoms): 1,250 s on 16 vCPUs (Intel Xeon).", "rev-vdW-DF2 search for a saddle and its ends in our DFT code, with the learned potential PET-MAD choosing the steps (133 atoms): 6,890 s on 16 vCPUs (Intel Xeon).", "r²SCAN+rVV10 single point on a slab in our DFT code, with a search for lower electronic states, 2 runs (128 to 133 atoms): 434 to 608 s each on 16 vCPUs (AMD EPYC, Intel Xeon).", "optB88-vdW single point on a slab in our DFT code, with a search for lower electronic states, 2 runs (128 to 133 atoms): 114 to 315 s each on 16 vCPUs (AMD EPYC, Intel Xeon).", "RPBE single point on a slab in our DFT code, with a search for lower electronic states, 2 runs (128 to 133 atoms): 81 to 96 s each on 16 vCPUs (AMD EPYC).", "rev-vdW-DF2 force constants of an adsorbate by finite differences in our DFT code (133 atoms): 3,331 s on 16 vCPUs (Intel Xeon)."]}